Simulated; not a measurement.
{"material": "amorphous Si₆₃Al₃₇ oxynitride with 17% N", "family": "silicate glasses and oxynitrides", "design": {"base": "Si", "second": "Al", "second_percent": 37, "third": null, "third_percent": 0, "fourth": null, "fourth_percent": 0, "nitrogen": 17}, "nominal_atomic_percent": {"Al": 13.84, "N": 10.64, "O": 51.95, "Si": 23.57}, "method": "One cell of this glass, which learned potentials quenched from the melt and DFT then relaxed. One cell's values scatter about the glass's. Springs kept the hot anions from pairing. So fast a quench leaves more disorder than a real glass has, and the composition may really crystallise or unmix. VASP then calculated the cells in r²SCAN+rVV10 at one k-point, without spin. A cell counts as relaxed if no force is over 0.15 eV/Å. A learned potential proposes how the ions follow a strain or a field, and directions in which it slides are pinned. That can leave one cell's modulus a fifth too high. The moduli are Voigt's averages, an upper bound. Neighbours are counted within 1.32 times the cation's usual distance to its three nearest anions, and their means are over the cations. The mean bond length averages each kind of bond's median. The formation energy is from the elements' crystals and molecules, whose runs had their own cutoff and k-meshes, with no correction. The electrons' responses are plain r²SCAN's. The spectrum is of independent electrons on a finer mesh, with the empty bands raised by HSE06's shift. Tauc's line is fitted where α is 30,000 to 200,000 per cm, and no gap is given where it ends well below the cells' lowest transitions. The index is at 633 nm, from ε∞ in a finite field, with that spectrum's dispersion.", "check_against_measurements": {"summary": "Against measurements on dense films and bulk glasses of oxides and oxynitrides, this method's mean error, and its root-mean-square error in a change, were: density 1% low and 5% (45 cases); Young's modulus 18% low and 21% (29 cases); index 1% high and 3% (34 cases); dielectric constant κ 3% low and 37% (76 cases); Tauc gap 13% low and 23% (31 cases, and 1 with no value). Over amorphous materials of all sorts, they were 1% high and 2% for 50 bond lengths, and 1% high and 13% for 53 coordination numbers. No formation energy or thermal conductivity was compared.", "properties": {"density": {"bar": "met", "least_change_taken_as_resolved": "12%"}, "Young's modulus": {"bar": "missed, with an error in a change of 21% (23% among films), against a bar of 11% and 64% for predicting no change", "least_change_taken_as_resolved": "26%"}, "refractive index": {"bar": "missed, with an error in a change of 4.1% among films, against a bar of 3.5% and 19% for predicting no change", "least_change_taken_as_resolved": "7%"}, "dielectric constant κ": {"bar": "missed, with an error in a change of 37% (45% among films), against a bar of 15% and 90% for predicting no change", "least_change_taken_as_resolved": "57%"}, "Tauc gap": {"bar": "missed, with an error in a change of 23%, against a bar of 9% and 39% for predicting no change", "least_change_taken_as_resolved": "26%"}, "mean bond length": {"bar": "missed, with an error in a change of 2.7% among films, against a bar of 2% and 22% for predicting no change", "least_change_taken_as_resolved": "4%"}, "mean coordination number": {"bar": "missed, with an error in a change of 13% (15% among films), against a bar of 10% and 69% for predicting no change", "least_change_taken_as_resolved": "17%"}}}, "atoms_in_the_cell": {"Al": 14, "N": 10, "O": 52, "Si": 23}, "density_g_per_cm3": 2.644, "youngs_modulus_gpa": 104.198, "mean_coordination": 4.081, "mean_bond_length_angstrom": 1.709, "formation_energy_ev_per_atom": -2.675, "bulk_modulus_gpa": 67.209, "shear_modulus_gpa": 41.961, "failures": [], "structure_from_the_learned_potential": {"cubic_cell_side_angstrom": 10.801, "positions_angstrom": {"Al": [[1.877, 8.481, 9.29], [2.334, 2.972, 0.593], [5.381, 2.859, 1.665], [9.651, 7.344, 10.247], [5.39, 4.503, 7.221], [7.556, 5.164, 5.607], [6.231, 7.723, 3.957], [6.741, 10.675, 4.971], [4.102, 7.368, 7.973], [1.602, 9.129, 1.802], [3.694, 1.4, 5.814], [5.72, 6.164, 1.779], [9.596, 10.181, 5.785], [2.771, 1.069, 2.664]], "N": [[2.056, 5.995, 9.774], [1.015, 1.825, 0.099], [4.781, 8.573, 6.826], [5.472, 3.229, 10.575], [2.127, 2.44, 5.699], [3.158, 0.123, 7.03], [7.685, 1.94, 7.64], [5.02, 2.709, 7.776], [4.234, 5.58, 8.072], [5.624, 9.515, 3.969]], "O": [[3.598, 2.158, 1.544], [0.692, 4.766, 5.111], [6.942, 5.386, 7.417], [5.034, 6.325, 3.469], [3.049, 3.574, 9.616], [3.227, 4.839, 4.914], [6.686, 4.747, 1.365], [3.758, 0.776, 4.121], [10.34, 6.013, 0.237], [0.338, 3.982, 9.5], [10.158, 2.498, 6.44], [8.221, 8.165, 10.699], [5.647, 4.652, 5.485], [3.106, 10.034, 2.41], [4.268, 6.283, 0.852], [9.497, 9.275, 4.347], [0.418, 10.161, 1.091], [7.612, 10.102, 1.612], [6.833, 5.812, 9.891], [1.876, 10.185, 9.375], [7.249, 6.723, 4.86], [3.753, 7.953, 9.61], [9.32, 8.05, 2.119], [5.639, 1.109, 5.821], [7.822, 3.385, 5.302], [9.388, 1.272, 1.451], [0.125, 8.049, 9.162], [1.313, 1.697, 8.168], [0.214, 6.963, 6.661], [9.777, 1.698, 9.141], [7.236, 9.541, 6.199], [6.678, 7.97, 8.36], [1.576, 4.447, 1.06], [2.06, 8.031, 0.5], [9.575, 9.168, 7.215], [5.962, 10.698, 8.134], [1.947, 4.525, 7.33], [4.882, 3.77, 3.084], [6.698, 1.724, 1.926], [8.981, 6.823, 8.548], [0.945, 8.35, 3.152], [3.016, 9.197, 4.929], [1.086, 1.353, 2.639], [7.583, 0.993, 10.329], [8.07, 3.54, 9.946], [3.705, 1.203, 9.546], [2.42, 8.23, 7.51], [0.36, 0.194, 5.989], [10.091, 6.667, 4.161], [8.392, 0.776, 5.311], [6.703, 7.645, 2.102], [9.166, 5.324, 6.225]], "Si": [[10.14, 7.797, 7.703], [0.761, 1.662, 6.417], [0.783, 5.119, 10.63], [0.376, 2.357, 9.474], [2.014, 4.145, 5.735], [6.216, 9.222, 7.391], [6.093, 1.373, 7.413], [8.557, 2.26, 6.125], [3.999, 9.907, 3.844], [3.158, 6.939, 10.76], [10.432, 5.908, 5.521], [2.789, 4.95, 8.629], [7.958, 8.538, 1.431], [8.223, 2.048, 9.274], [7.344, 6.509, 8.521], [0.193, 0.932, 1.325], [2.581, 0.525, 8.567], [6.791, 4.319, 10.59], [10.201, 8.121, 3.492], [4.447, 2.648, 9.392], [4.675, 4.869, 4.206], [3.269, 9.289, 6.541], [7.822, 0.853, 1.158]]}}, "structure_relaxed_by_dft": {"cubic_cell_side_angstrom": 10.782, "positions_angstrom": {"Al": [[1.881, 8.466, 9.277], [2.332, 2.975, 0.598], [5.369, 2.852, 1.667], [9.636, 7.346, 10.234], [5.378, 4.493, 7.211], [7.541, 5.162, 5.598], [6.218, 7.72, 3.947], [6.728, 10.668, 4.946], [4.099, 7.358, 7.957], [1.593, 9.11, 1.796], [3.686, 1.396, 5.795], [5.717, 6.144, 1.785], [9.557, 10.161, 5.78], [2.771, 1.056, 2.65]], "N": [[2.045, 5.988, 9.759], [1.022, 1.819, 0.103], [4.776, 8.561, 6.804], [5.465, 3.237, 10.572], [2.121, 2.433, 5.685], [3.146, 0.123, 7.015], [7.675, 1.937, 7.62], [5.01, 2.706, 7.767], [4.227, 5.57, 8.07], [5.622, 9.508, 3.955]], "O": [[3.593, 2.156, 1.54], [0.682, 4.751, 5.091], [6.934, 5.364, 7.408], [5.017, 6.331, 3.468], [3.042, 3.566, 9.61], [3.216, 4.842, 4.916], [6.701, 4.739, 1.381], [3.751, 0.775, 4.106], [10.307, 6.005, 0.239], [0.329, 3.974, 9.482], [10.145, 2.504, 6.441], [8.2, 8.171, 10.662], [5.637, 4.644, 5.476], [3.096, 10.008, 2.395], [4.269, 6.252, 0.853], [9.473, 9.265, 4.331], [0.402, 10.137, 1.091], [7.601, 10.087, 1.619], [6.84, 5.807, 9.888], [1.874, 10.167, 9.365], [7.233, 6.718, 4.854], [3.751, 7.934, 9.595], [9.298, 8.028, 2.104], [5.623, 1.116, 5.803], [7.813, 3.393, 5.279], [9.369, 1.282, 1.444], [0.134, 8.031, 9.149], [1.321, 1.7, 8.156], [0.232, 6.948, 6.643], [9.767, 1.673, 9.119], [7.236, 9.537, 6.178], [6.673, 7.948, 8.332], [1.571, 4.446, 1.066], [2.058, 8.011, 0.503], [9.554, 9.142, 7.204], [5.953, 10.679, 8.116], [1.93, 4.51, 7.322], [4.867, 3.784, 3.069], [6.685, 1.72, 1.939], [8.976, 6.806, 8.536], [0.939, 8.324, 3.145], [3.009, 9.176, 4.913], [1.085, 1.344, 2.645], [7.565, 0.986, 10.31], [8.068, 3.53, 9.93], [3.709, 1.2, 9.536], [2.417, 8.216, 7.501], [0.341, 0.187, 5.999], [10.054, 6.652, 4.154], [8.377, 0.785, 5.289], [6.688, 7.629, 2.091], [9.148, 5.32, 6.237]], "Si": [[10.133, 7.775, 7.69], [0.762, 1.657, 6.41], [0.77, 5.112, 10.617], [0.375, 2.346, 9.461], [2.002, 4.133, 5.725], [6.212, 9.206, 7.369], [6.082, 1.373, 7.397], [8.546, 2.266, 6.107], [3.998, 9.886, 3.83], [3.158, 6.915, 10.745], [10.41, 5.894, 5.512], [2.779, 4.94, 8.615], [7.935, 8.526, 1.418], [8.215, 2.036, 9.253], [7.341, 6.492, 8.507], [0.192, 0.934, 1.325], [2.584, 0.524, 8.558], [6.795, 4.313, 10.584], [10.173, 8.103, 3.48], [4.447, 2.647, 9.387], [4.659, 4.874, 4.202], [3.263, 9.274, 6.527], [7.806, 0.855, 1.159]]}}, "run_times": ["melt and quench on the learned potential PET-MAD-S 1.6 (with VASP's single points, to correct its pressure), 6 runs (99 to 104 atoms): 7,264 to 8,167 s each on 4 vCPUs (AMD EPYC).", "r²SCAN+rVV10 relaxation in VASP, 6 runs (99 to 104 atoms): 164 to 394 s each on 16 vCPUs (AMD EPYC, Intel Xeon).", "r²SCAN response to a field in VASP, 4 runs (99 to 104 atoms): 750 to 1,029 s each on 16 vCPUs (AMD EPYC, Intel Xeon).", "r²SCAN+rVV10 force constants in VASP, 4 runs (99 to 104 atoms): 343 to 739 s each on 16 vCPUs (AMD EPYC, Intel Xeon).", "r²SCAN+rVV10 elastic constants in VASP, 6 runs (99 to 104 atoms): 560 to 1,049 s each on 16 vCPUs (AMD EPYC, Intel Xeon).", "HSE06 levels in VASP, 4 runs (99 to 104 atoms): 120 to 138 s each on 16 vCPUs (AMD EPYC, Intel Xeon).", "r²SCAN optical spectrum in VASP, 4 runs (99 to 104 atoms): 279 to 564 s each on 16 vCPUs (AMD EPYC, Intel Xeon).", "r²SCAN response to a field in VASP (again, by damped steps, as the Born charges had missed their sum rule) (104 atoms): 2,268 s on 16 vCPUs (AMD EPYC)."]}